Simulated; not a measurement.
{"material": "amorphous SiO₂/largely crystalline HfO₂ with an oxide layer of 50% Dy and 50% Po", "family": "dipole layers between amorphous silica and largely crystalline hafnia", "design": {"dopant": "Dy", "codopant": "Po", "share": 50}, "added_cations_1e14_per_cm2": {"Dy": 3.63, "Po": 3.63}, "method": "Learned potentials made this structure. NEP89 quenched the two films, and PET-MAD relaxed them, and then, with every mass set to 25 u, melted the middle of the stack at 5000 K, held it at 3200 K for 4.5 ps, cooled it to 1400 K in 9 ps and then to 100 K, and relaxed it. r²SCAN in our DFT code at 500 eV (PAW, Γ point, dipole correction) then relaxed it for up to 12 steps, towards 0.12 eV/Å. Atoms tagged 0 stayed where the potentials put them, and those tagged 2 moved as one body. The undoped stacks' and crystalline oxides' values were calculated beforehand in our DFT code, with the same PAW files. A threshold shift is the vacuum step of a blank, which is the same stack with a layer of HfO₂, less this stack's. The learned potential is poor for open 4f shells, so it melted Y in place of Dy, and only the DFT relaxation tells the two apart. There Dy is trivalent, with its 4f electrons held in the core, so their levels are left out of the gap.", "check_against_measurements": "This method missed its check: for six elements, differences between mean shifts were 0.32 V off, where 0.25 was allowed and predicting no change gives 0.44. That supports a large change's direction, and not its size. The other quantities are unchecked. Measured with Dy alone, in other stacks: about −0.25 V from a 1 nm cap, of which an unknown share reached the interface (Van Elshocht et al., Journal of Vacuum Science and Technology B 27, 209, 2009). No measured shift was compared for Po.", "limits": "There is no silicon channel, gate metal or fixed charge, and the layer was put at the interface by hand. The potentials have no explicit long-range electrostatics. PET-MAD's energies favour large dipoles more than r²SCAN's do, so it probably exaggerates differences between layers. The slab's free faces can set its gap. The melt's height is fixed by an assumed volume for each oxide, which the added thickness mostly repeats.", "note": "This is one small glass. Its step scatters from glass to glass by 0.6 to 1.2 V, depending on the layer, so only the mean of many is a prediction. A state's shares are as our DFT code divides it among the atoms, and another division would give other shares.", "caution": "Some of these results are doubtful; see the notes after them.", "zero_of_the_shifts": "The blank only adds HfO₂ to HfO₂, which should shift nothing, yet its vacuum step lies 0.26 ± 0.05 V from that of the stack with no layer, for an unknown cause. So the zero of these shifts is unsure by about that much, and those from the blank were mostly more negative than the measured ones.", "threshold_shift_of_all_cells_V": {"mean": -0.681, "standard_error": 0.073, "cells": 126, "mean_from_the_stack_with_no_layer": -0.402}, "r2SCAN": {"vacuum_step_hafnia_less_silica_eV": -1.438, "slab_gap_eV": 3.626, "highest_filled_state_shares": {"O": 0.95, "Si": 0.0, "Hf": 0.05, "Dy": 0.0, "Po": 0.0}, "lowest_empty_state_shares": {"O": 0.46, "Si": 0.02, "Hf": 0.06, "Dy": 0.01, "Po": 0.45}, "threshold_shift_V": -0.338, "largest_force_left_eV_per_angstrom": 0.411, "dopants": {"Dy": {"effective_coordination_number": 5.46, "oxygen_bond_angstrom": 2.279, "share_of_its_oxygens_on_Si": 0.48, "share_of_its_oxygens_on_Hf": 0.76}, "Po": {"effective_coordination_number": 3.47, "oxygen_bond_angstrom": 2.06, "share_of_its_oxygens_on_Si": 0.53, "share_of_its_oxygens_on_Hf": 0.4}}, "Si_O_Si_bridges": 37, "oxygens_on_one_Si": 22, "O_O_bonds": 0}, "structure_from_the_learned_potentials": {"cell_angstrom": [10.5, 10.5, 30.0], "elements": "O O Si O Si Si Si O O O O Si O O O O O O O Si O Si O Si O Si Si O O Si O Si O O O O O Si O O Si O Si Si O O Si O O O O Si Si O O O Si O Si O O O O O O O O Si O Si Si O O O O O Hf O O Hf Hf Hf O O Hf O O O O O Hf O O Hf Hf Hf Hf O O O O O Hf O Hf O O O Hf O O O O O O O Hf Hf Hf Hf Hf O Hf Hf O O O O O O Hf O O Hf O O O Hf O O Hf O O O O O O O O O O O Dy O Dy Po Dy O Po O Po O Dy O Po O", "tags": "1010111001001001011010101001001001000011101110100000010011100111011000101121211111112112222112121211112112212112222211111121211111112111122111111111111111111111111111", "positions_angstrom": [[4.248, 0.279, 12.297], [4.858, 1.587, 7.783], [5.079, 7.02, 9.675], [4.294, 5.002, 6.861], [0.31, 5.878, 11.007], [1.172, 2.006, 13.829], [0.37, 6.946, 15.278], [9.667, 4.363, 6.266], [8.791, 8.791, 8.409], [2.856, 4.386, 19.97], [9.619, 6.216, 7.929], [8.195, 3.984, 6.887], [4.394, 6.106, 10.885], [8.882, 0.385, 5.314], [7.023, 5.058, 6.53], [10.314, 4.57, 10.168], [2.601, 3.229, 6.05], [6.62, 1.323, 13.1], [8.18, 3.296, 11.105], [2.325, 1.642, 6.151], [2.21, 1.753, 12.582], [7.65, 1.052, 6.16], [3.507, 1.442, 10.199], [9.894, 7.629, 8.666], [8.874, 0.385, 12.485], [5.708, 5.776, 7.118], [1.197, 8.036, 6.39], [8.06, 5.852, 10.292], [0.794, 8.129, 7.987], [0.125, 5.529, 6.835], [5.806, 8.281, 10.377], [8.999, 10.402, 8.415], [2.305, 1.253, 7.754], [3.806, 6.103, 13.386], [0.942, 1.291, 5.408], [7.701, 0.554, 7.712], [5.988, 5.991, 8.706], [3.509, 1.893, 8.66], [8.577, 8.468, 11.508], [10.455, 7.234, 10.136], [4.971, 2.987, 15.99], [0.524, 9.231, 5.537], [8.374, 6.794, 11.606], [3.669, 1.79, 11.808], [0.571, 9.611, 11.626], [8.339, 3.732, 8.483], [2.102, 8.009, 17.258], [3.242, 3.494, 8.67], [4.696, 9.592, 7.226], [5.389, 7.23, 6.457], [7.774, 2.646, 6.108], [4.857, 0.524, 6.525], [4.173, 8.086, 7.134], [9.747, 6.126, 12.231], [3.883, 7.493, 8.628], [3.593, 0.827, 5.542], [8.691, 4.338, 9.971], [4.532, 3.085, 12.104], [3.189, 6.5, 11.948], [1.544, 5.079, 7.495], [6.196, 0.616, 5.627], [1.827, 5.718, 11.5], [2.032, 2.692, 15.057], [2.875, 8.083, 11.885], [0.556, 6.672, 5.769], [9.252, 0.171, 9.989], [8.416, 9.618, 15.364], [10.387, 0.167, 5.894], [2.803, 8.039, 6.274], [2.924, 4.26, 7.265], [9.477, 9.882, 11.417], [10.269, 0.291, 7.505], [5.014, 2.633, 21.398], [8.477, 0.92, 21.881], [6.07, 4.441, 22.862], [5.608, 1.019, 18.658], [1.795, 6.188, 23.839], [4.987, 6.356, 21.2], [5.948, 9.704, 16.461], [1.637, 6.025, 20.045], [5.813, 6.474, 19.014], [6.569, 0.411, 14.974], [4.204, 2.989, 17.43], [8.51, 7.953, 21.842], [9.48, 0.939, 23.616], [7.544, 9.73, 20.217], [7.523, 2.568, 20.19], [6.068, 0.941, 22.869], [8.266, 2.689, 23.963], [3.124, 7.939, 23.8], [6.958, 6.194, 22.244], [7.184, 6.602, 12.652], [2.363, 7.936, 20.472], [1.795, 9.685, 23.842], [3.955, 7.994, 21.923], [6.958, 2.69, 22.244], [1.442, 2.651, 20.056], [8.264, 6.183, 23.959], [7.52, 6.192, 20.29], [0.528, 0.919, 20.678], [8.31, 1.672, 15.241], [3.237, 7.947, 16.091], [9.482, 4.439, 23.604], [2.104, 6.667, 18.178], [6.216, 3.072, 18.643], [3.12, 0.937, 23.79], [0.043, 2.681, 22.9], [10.078, 6.356, 19.518], [6.958, 9.691, 22.247], [8.458, 4.392, 21.851], [2.573, 6.065, 21.979], [8.264, 9.685, 23.969], [0.042, 6.187, 22.903], [0.042, 9.685, 22.912], [6.068, 7.941, 22.87], [0.755, 4.434, 24.676], [4.048, 4.422, 21.705], [4.038, 0.95, 21.961], [6.427, 9.636, 18.377], [9.029, 4.416, 19.872], [8.427, 2.407, 12.875], [0.48, 4.373, 20.588], [9.48, 7.939, 23.612], [8.8, 7.872, 19.78], [3.122, 4.441, 23.788], [8.373, 0.384, 17.975], [3.034, 0.866, 19.958], [2.531, 9.807, 21.998], [6.076, 6.358, 15.015], [0.625, 8.045, 16.498], [4.219, 6.234, 15.575], [4.977, 9.697, 21.473], [0.755, 0.939, 24.686], [9.101, 0.854, 19.916], [4.494, 4.177, 15.023], [9.89, 2.626, 19.299], [7.859, 4.418, 18.204], [1.794, 2.686, 23.837], [0.754, 7.934, 24.684], [5.084, 8.34, 19.105], [1.651, 9.786, 20.075], [2.227, 9.455, 18.07], [7.488, 7.773, 18.259], [2.536, 2.661, 21.931], [10.191, 3.475, 16.488], [9.327, 6.403, 15.34], [10.173, 9.368, 19.59], [7.504, 3.891, 13.879], [6.24, 9.302, 13.64], [4.911, 5.916, 17.371], [0.555, 7.864, 13.905], [1.745, 2.182, 18.056], [8.29, 4.307, 15.926], [1.499, 5.777, 15.367], [3.593, 0.873, 17.766], [6.124, 10.106, 11.772], [7.606, 7.683, 14.556], [5.459, 4.509, 19.676], [1.617, 3.89, 16.648], [6.496, 3.16, 16.537], [9.631, 0.462, 16.238], [0.746, 0.511, 14.405], [5.66, 4.766, 13.004], [10.348, 2.788, 13.379], [1.82, 9.307, 13.186], [4.862, 1.458, 15.44]]}, "structure_after_r2SCAN": {"cell_angstrom": [10.5, 10.5, 30.0], "elements": "O O Si O Si Si Si O O O O Si O O O O O O O Si O Si O Si O Si Si O O Si O Si O O O O O Si O O Si O Si Si O O Si O O O O Si Si O O O Si O Si O O O O O O O O Si O Si Si O O O O O Hf O O Hf Hf Hf O O Hf O O O O O Hf O O Hf Hf Hf Hf O O O O O Hf O Hf O O O Hf O O O O O O O Hf Hf Hf Hf Hf O Hf Hf O O O O O O Hf O O Hf O O O Hf O O Hf O O O O O O O O O O O Dy O Dy Po Dy O Po O Po O Dy O Po O", "tags": "1010111001001001011010101001001001000011101110100000010011100111011000101121211111112112222112121211112112212112222211111121211111112111122111111111111111111111111111", "positions_angstrom": [[4.139, 0.15, 12.211], [4.858, 1.587, 7.783], [5.048, 6.979, 9.671], [4.294, 5.002, 6.861], [0.205, 5.815, 10.99], [1.02, 1.853, 13.733], [0.063, 6.762, 15.052], [9.667, 4.363, 6.266], [8.791, 8.791, 8.409], [2.419, 4.085, 19.682], [9.619, 6.216, 7.929], [8.195, 3.984, 6.887], [4.321, 6.031, 10.825], [8.882, 0.385, 5.314], [7.023, 5.058, 6.53], [10.206, 4.495, 10.188], [2.601, 3.229, 6.05], [6.438, 1.242, 13.112], [8.045, 3.154, 11.034], [2.325, 1.642, 6.151], [2.118, 1.63, 12.546], [7.65, 1.052, 6.16], [3.45, 1.37, 10.162], [9.894, 7.629, 8.666], [8.615, 0.254, 12.408], [5.708, 5.776, 7.118], [1.197, 8.036, 6.39], [7.928, 5.747, 10.381], [0.794, 8.129, 7.987], [0.125, 5.529, 6.835], [5.734, 8.22, 10.439], [8.999, 10.402, 8.415], [2.305, 1.253, 7.754], [3.669, 6.006, 13.278], [0.942, 1.291, 5.408], [7.701, 0.554, 7.712], [5.988, 5.991, 8.706], [3.509, 1.893, 8.66], [8.491, 8.375, 11.404], [10.434, 7.184, 10.127], [4.58, 2.658, 15.732], [0.524, 9.231, 5.537], [8.252, 6.734, 11.669], [3.576, 1.666, 11.773], [0.447, 9.594, 11.647], [8.339, 3.732, 8.483], [1.785, 7.73, 17.046], [3.242, 3.494, 8.67], [4.696, 9.592, 7.226], [5.389, 7.23, 6.457], [7.774, 2.646, 6.108], [4.857, 0.524, 6.525], [4.173, 8.086, 7.134], [9.65, 6.056, 12.219], [3.883, 7.493, 8.628], [3.593, 0.827, 5.542], [8.593, 4.268, 9.997], [4.447, 2.961, 12.04], [3.072, 6.424, 11.838], [1.544, 5.079, 7.495], [6.196, 0.616, 5.627], [1.731, 5.608, 11.435], [1.744, 2.562, 15.024], [2.742, 7.999, 11.792], [0.556, 6.672, 5.769], [9.225, 0.156, 9.985], [8.351, 9.516, 15.118], [10.387, 0.167, 5.894], [2.803, 8.039, 6.274], [2.924, 4.26, 7.265], [9.356, 9.793, 11.382], [10.269, 0.291, 7.505], [4.588, 2.286, 21.142], [8.036, 0.561, 21.607], [5.646, 4.103, 22.583], [5.177, 0.631, 18.285], [1.371, 5.849, 23.56], [4.584, 6.041, 20.895], [5.903, 9.271, 16.099], [1.217, 5.719, 19.802], [5.43, 6.088, 18.771], [6.363, 0.376, 14.929], [3.874, 2.733, 17.206], [8.095, 7.628, 21.559], [9.056, 0.601, 23.338], [7.126, 9.38, 19.903], [7.067, 2.167, 19.908], [5.644, 0.603, 22.59], [7.842, 2.35, 23.684], [2.701, 7.601, 23.521], [6.534, 5.855, 21.965], [7.057, 6.6, 12.714], [1.933, 7.618, 20.209], [1.371, 9.347, 23.563], [3.536, 7.663, 21.658], [6.535, 2.352, 21.965], [0.991, 2.354, 19.827], [7.84, 5.845, 23.68], [7.139, 5.866, 20.029], [0.089, 0.601, 20.407], [8.222, 1.591, 15.105], [2.965, 7.664, 15.927], [9.058, 4.101, 23.325], [1.708, 6.366, 17.938], [5.794, 2.723, 18.365], [2.697, 0.599, 23.511], [-0.38, 2.343, 22.622], [9.666, 6.021, 19.218], [6.534, 9.353, 21.968], [8.029, 4.036, 21.56], [2.176, 5.741, 21.709], [7.84, 9.347, 23.691], [-0.381, 5.848, 22.624], [-0.382, 9.347, 22.633], [5.644, 7.603, 22.592], [0.331, 4.096, 24.398], [3.633, 4.073, 21.42], [3.621, 0.609, 21.693], [6.024, 9.27, 18.097], [8.619, 4.13, 19.601], [8.281, 2.275, 12.806], [0.044, 4.077, 20.371], [9.056, 7.601, 23.334], [8.408, 7.554, 19.492], [2.699, 4.103, 23.51], [8.009, 0.163, 17.688], [2.603, 0.573, 19.703], [2.125, 9.473, 21.729], [5.861, 5.988, 14.989], [0.328, 7.836, 16.289], [3.94, 5.932, 15.385], [4.566, 9.356, 21.172], [0.331, 0.601, 24.407], [8.666, 0.548, 19.641], [4.195, 3.899, 14.792], [9.449, 2.333, 19.057], [7.328, 4.142, 17.968], [1.37, 2.348, 23.558], [0.33, 7.595, 24.405], [4.694, 7.968, 18.753], [1.231, 9.476, 19.826], [1.879, 9.181, 17.852], [7.126, 7.417, 17.952], [2.12, 2.343, 21.659], [9.851, 3.578, 16.444], [9.007, 6.294, 15.145], [9.769, 9.039, 19.301], [7.324, 3.78, 13.719], [6.07, 9.228, 13.547], [4.472, 5.482, 17.204], [0.435, 7.713, 13.743], [1.336, 2.003, 17.831], [7.896, 4.219, 15.76], [1.171, 5.555, 15.155], [3.103, 0.663, 17.525], [6.028, 10.029, 11.722], [7.192, 7.642, 14.717], [5.063, 4.125, 19.481], [1.288, 3.826, 16.532], [6.166, 2.656, 16.19], [9.438, 0.309, 16.088], [0.604, 0.358, 14.318], [5.531, 4.681, 12.865], [10.209, 2.62, 13.234], [1.697, 9.152, 13.137], [4.409, 1.098, 15.25]]}, "notes_on_the_results": {"known_limit": "Where our DFT code holds a lanthanide's 4f shell in the core, it uses pslibrary's PAW files with an added f projector. That projector was set by agreement with VASP, so a repeat in VASP isn't wholly independent. "}, "run_times": ["melt and quench of 2 cells with the learned potential PET-MAD, 64 runs (166 atoms): 2,064 to 7,037 s each on 4 vCPUs (AMD EPYC, Intel Xeon).", "r²SCAN relaxation in our DFT code, 128 runs (166 atoms): 518 to 2,985 s each on 16 vCPUs (AMD EPYC, Intel Xeon).", "HSE06 single point in our DFT code, 4 runs (166 atoms): 875 to 1,582 s each on 16 vCPUs (AMD EPYC, Intel Xeon)."]}